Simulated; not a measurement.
{"formula": "CaGaSn", "space_group": "P6_3/mmc", "property": "electron–phonon coupling and superconductivity", "method": {"name": "Harmonic phonons and their coupling to the electrons by linear response in r²SCAN, without spin–orbit coupling, and then the isotropic Eliashberg equations, with an assumed μ* of 0.13, the conventional value (arXiv:cond-mat/9604124), which we take at the phonons' root mean square energy", "program": "dft", "known_error": "In our tests on 39 superconductors it gave 0.3 to 5.5 times the measured transition temperature, and typically 1.3 times, on 20 its λ was typically 1.5 times the value inferred from experiment, and a few metals that hardly superconduct, or don't, got transitions of up to 12 K."}, "notes": ["The mesh of phonons stands for a supercell 13 Å wide. The electrons' smearing of 0.4 eV, with which the phonons were calculated, can hide a weak charge-density wave. For the sums over the Fermi surface, the phonons and their coupling were interpolated onto a much denser mesh.", "A transition temperature of zero means that none was found down to 0.1 K."], "structure": {"cell": {"a": 4.468, "c": 17.753}, "sites": [["Ca", "2a", 0, 0, 0], ["Ca", "2b", 0, 0, 0.25], ["Ga", "4f", "1/3", "2/3", 0.1665], ["Sn", "4f", "1/3", "2/3", 0.6146]], "relaxed_in": "r²SCAN", "starting_structure": "a calculated one from the Materials Project"}, "values": {"electron_phonon_coupling_lambda": 0.1, "lambda_by_the_element_that_moves": {"Ca": 0.03, "Ga": 0.03, "Sn": 0.04}, "three_lowest_branches_share_of_lambda_percent": 30, "most_strongly_coupled_share_of_the_zone_that_gives_half_of_lambda_percent": 25, "superconducting_temperature_K": 0.0, "superconducting_temperature_at_other_mu_star_K": {"0.10": 0, "0.16": 0}, "superconducting_temperature_anisotropic_K": 0.0, "sommerfeld_coefficient_with_phonon_enhancement_mJ_per_K2_per_mol_of_formula_units": 0.7, "states_of_both_spins_at_fermi_level_per_eV_per_atom": 0.09, "plasma_energy_eV": 1.7, "root_mean_square_fermi_speed_1e6_m_per_s": 0.55, "coupling_weighted_logarithmic_mean_phonon_energy_meV": 12, "coupling_weighted_root_mean_square_phonon_energy_meV": 15, "lambda_times_mean_square_phonon_energy_meV2": 23, "phonon_energy_below_which_half_of_lambda_lies_meV": 10, "highest_phonon_energy_meV": 28}, "ground_state": {"method": "r²SCAN", "program": "dft", "energy_above_hull_meV_per_atom": 0, "magnetic_order": "none"}, "notes_on_the_results": {"notes": ["With an eighth of the points on the mesh for the Fermi surface, λ comes out within 1%. The density of states on the mesh for the Fermi surface is 5% below the converged one, so λ is probably about as much too low. The figure that is given for the states at the Fermi level is the converged one, and not the mesh's. The phonons' own mesh wasn't refined. The phonons were calculated directly at none of the wavevectors that would double the primitive cell, so an instability there could be missed."]}, "run_times": {"this_property": ["r²SCAN single point, 2 runs (12 atoms): 7 s (50 k-points) and 26 s (363 k-points) on 4 vCPUs (Intel Xeon).", "r²SCAN relaxation (12 atoms, 243 k-points, 2 steps): 18 s on 4 vCPUs (Intel Xeon Platinum 8488C).", "r²SCAN DFPT electron–phonon coupling with its ground state, Boltzmann resistivity and Eliashberg equations (12 atoms, 72 k-points, 9-point q-mesh, 1,944-point fine k- and q-mesh): 25 min on 60 vCPUs (AMD EPYC).", "Together these used 25 vCPU-hours."]}}